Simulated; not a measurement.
{"formula": "Rb3N2F9", "space_group": "P321", "property": "electric field gradients and quadrupole couplings", "method": {"name": "r²SCAN+rVV10", "program": "dft", "known_error": "In our tests on 74 crystals, 83 quadrupole couplings of various elements lay typically 10% from the measured ones, and within 25% four times in five, though small ones can be far off."}, "notes": ["The gradients are for atoms at rest. Vzz is the tensor's principal value of largest size. A coupling is the size of eQVzz/h, for the isotope's tabulated quadrupole moment Q (Stone, IAEA, INDC(NDS)-0833, 2021). A site's number counts its element's sites in the structure's order.", "The remaining notes are on the crystal's structure and ground state.", "The gap of a halide in r²SCAN+rVV10 is typically 25 to 35% too narrow, by our tests."], "caution": "The crystal's structure or ground state is in some doubt; see the notes after the results.", "structure": {"cell": {"a": 7.041, "c": 6.678}, "sites": [["Rb", "1a", 0, 0, 0], ["Rb", "2d", "1/3", "2/3", 0.1987], ["N", "2d", "1/3", "2/3", 0.7484], ["F", "3e", 0.3683, 0, 0], ["F", "6g", 0.1693, 0.688, 0.6517]], "relaxed_in": "r²SCAN+rVV10", "starting_structure": "a calculated one, made by putting other elements into a structure from the Materials Project or the Crystallography Open Database and relaxing it with the learned potential PET-OMat"}, "values": {"sites": {"Rb1": {"Vzz_1e21_V_per_m2": 13.9, "asymmetry": 0.0, "isotope": "87Rb", "quadrupole_coupling_size_MHz": 45.0, "highest_NQR_line_MHz": 22.5}, "Rb2": {"Vzz_1e21_V_per_m2": 1.38, "asymmetry": 0.0, "isotope": "87Rb", "quadrupole_coupling_size_MHz": 4.45, "highest_NQR_line_MHz": 2.23}, "N": {"Vzz_1e21_V_per_m2": -12.8, "asymmetry": 0.0, "Vzz_axis": "along c", "isotope": "14N", "quadrupole_coupling_size_MHz": 6.31, "highest_NQR_line_MHz": 4.73}, "F1": {"Vzz_1e21_V_per_m2": 0.92, "asymmetry": 0.18}, "F2": {"Vzz_1e21_V_per_m2": 37.6, "asymmetry": 0.03}}}, "ground_state": {"method": "r²SCAN+rVV10", "program": "dft", "energy_above_hull_meV_per_atom": 109, "magnetic_order": "none"}, "notes_on_the_results": {"notes": ["By Löwdin's projections, N's p orbital along the axis of Vzz holds 1.24 electrons, and the two across it 0.74 each on average. These counts move charge from anions to cations, so they compare only between sites with like neighbours, and to about 0.03 electron. In our tests such counts followed large changes of a gradient, but not always those of about 10%.", "The remaining notes are on the crystal's structure and ground state.", "The crystal's strongest bonds, judged by their lengths, formed layers before its relaxation, and now form a three-dimensional network."]}, "run_times": {"this_property": ["r²SCAN+rVV10 single point with electric field gradients (14 atoms, 144 k-points): 22 s on 4 vCPUs (AMD EPYC).", "r²SCAN+rVV10 single point (14 atoms, 144 k-points): 29 s on 4 vCPUs (AMD EPYC).", "Together these used 3.4 vCPU-minutes."]}}